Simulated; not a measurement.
{"formula": "C3H4KN7O", "space_group": "P2_1", "property": "surface energy and band edges", "of": {"face": "(0 0 1)", "termination": "H, with HNO at 0.78 Å beneath it as cut"}, "method": {"name": "r²SCAN+rVV10 on a slab, with HSE06 for the band edges that are marked so", "program": "dft", "known_error": "In our tests on ten faces, ionisation energies were on average 0.4 eV off in HSE06 and 0.8 in r²SCAN, and up to 1.1 and 1.7 too low (MgO), and seven faces' affinities 0.3 and 0.4 eV off on average, and up to 0.9 and 1.2; the surface energy is untested."}, "notes": ["The band edges are the crystal's own, and leave out the face's states in the gap.", "Layers, chains or molecules can stay where the learned potential left them, with forces under the limit, so the outer atoms' moves are unsure.", "The cut isn't flat, but goes round some atoms.", "The cut breaks only hydrogen bonds, 9.0 H···N (1.72 to 1.89 Å) per nm², for the two new faces together.", "The slab is bare and stoichiometric. A learned potential (PET-OMat) chose its cut and starting positions, from which r²SCAN+rVV10 relaxed it, with its middle held. A reconstruction may have been missed.", "The remaining notes are on the crystal's structure and ground state.", "The gap in r²SCAN+rVV10 is typically 20 to 30% too narrow, by our tests."], "caution": "Some of these results are doubtful; see the notes after them.", "structure": {"cell": {"a": 3.61, "b": 12.369, "c": 7.589, "beta": 94.21}, "sites": [["K", "2a", 0.0134, 0, 0.165], ["C", "2a", 0.2068, 0.7942, 0.8429], ["C", "2a", 0.3597, 0.142, 0.8106], ["C", "2a", 0.3934, 0.7506, 0.0027], ["O", "2a", 0.4762, 0.5459, 0.5735], ["N", "2a", 0.038, 0.3092, 0.4167], ["N", "2a", 0.0788, 0.4017, 0.3354], ["N", "2a", 0.0725, 0.895, 0.8292], ["N", "2a", 0.1398, 0.739, 0.6923], ["N", "2a", 0.3669, 0.2399, 0.738], ["N", "2a", 0.4906, 0.6449, 0.024], ["N", "2a", 0.4778, 0.8116, 0.1445], ["H", "2a", 0.2544, 0.2661, 0.6133], ["H", "2a", 0.2491, 0.0714, 0.7418], ["H", "2a", 0.3308, 0.5062, 0.4805], ["H", "2a", 0.3495, 0.6145, 0.5917]], "relaxed_in": "r²SCAN+rVV10", "starting_structure": "a measured one from the Crystallography Open Database", "slab": {"atoms": 96, "thickness_A": 22.7, "surface_cell": {"a": 3.61, "b": 12.37, "gamma": 90.0}}}, "values": {"surface_energy_J_per_m2": 0.44, "cleavage_energy_meV_per_A2": 54.4, "ionisation_energy_eV": 6.65, "electron_affinity_eV": 2.31, "ionisation_energy_hse06_eV": 7.08, "electron_affinity_hse06_eV": 1.82, "gap_at_face_eV": 3.44, "filled_surface_states_above_valence_top_eV": 0.61, "empty_surface_states_below_conduction_bottom_eV": 0.3, "tensile_surface_stress_averaged_over_directions_N_per_m": 0.1, "outer_atoms_move_out_from_slab_middle_A": {"H": -0.02}}, "ground_state": {"method": "r²SCAN+rVV10", "program": "dft", "energy_above_hull_meV_per_atom": 187, "magnetic_order": "none"}, "notes_on_the_results": {"notes": ["Relaxing moves H atoms by up to 1.3 Å, so the values are of a face that has rearranged, and may no longer end as it was cut."]}, "run_times": {"this_property": ["The learned potential PET-OMat, first guess at the structure, which DFT may not use (32 atoms): 16 s on 4 vCPUs (AMD EPYC).", "The learned potential PET-OMat, screening and relaxations of candidate slabs, 5 runs (at most 128 atoms): from 5.5 min (1 face) to 21 min (13 faces) on 16 vCPUs, summing to 46 min.", "r²SCAN+rVV10 single point, 28 runs: from 10 s (32 atoms, 54 k-points) to 13 min (192 atoms, 35 k-points, cell with vacuum) on 16 vCPUs, summing to 55 min.", "r²SCAN+rVV10 relaxation in a fixed cell, 10 runs (cell with vacuum): from 93 s (64 atoms, 10 k-points, 13 steps) to 7.4 min (192 atoms, 6 k-points, 8 steps) on 16 vCPUs, summing to 32 min.", "r²SCAN+rVV10 single point with band energies, 5 runs (cell with vacuum): from 46 s (96 atoms, 12 k-points, bands at 21 k-points) to 5.8 min (192 atoms, 6 k-points, bands at 14 k-points) on 16 vCPUs (Intel Xeon), summing to 17 min.", "r²SCAN+rVV10 single point with band energies, 2 runs (32 atoms, bands at 1 k-point): 26 s (20 k-points) and 29 s (24 k-points) on 4 vCPUs (Intel Xeon).", "HSE06 single point with band energies (32 atoms, 20 k-points, bands at 2 k-points): 34 s on 16 vCPUs (AMD EPYC).", "HSE06 single point, 5 runs (cell with vacuum): from 59 s (64 atoms, 4 k-points) to 2.3 min (128 atoms, 2 k-points) on 16 vCPUs, summing to 8.2 min.", "Together these used 42 vCPU-hours.", "These runs were for 9 cuts of its faces together."]}}